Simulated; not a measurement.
{"material": "amorphous Co₆₉B₃₁", "nominal_atomic_percent": {"B": 31.0, "Co": 69.0}, "how_its_cells_were_made": "The learned potential PET-OMat-S 1.0 cooled 4 melts of about 100 atoms (starting temperature 2500 to 2700 K) at 68 to 73 K/ps, with its pressure corrected to DFT's, to 45% of their starting temperature, and then to 300 K in a few ps. VASP, in r²SCAN at one k-point, with collinear spin from a ferromagnetic start, then relaxed each glass's atoms and volume at 0 K. So fast a quench leaves more disorder than a real glass has, and the composition may really crystallise or unmix.", "cell": "Number 1 of 4. One cell's values scatter about the glass's.", "atoms_in_the_cell": {"B": 31, "Co": 69}, "structure": {"method": "A learned potential's quench, relaxed in r²SCAN by VASP.", "cubic_cell_side_angstrom": 9.685, "positions_angstrom": {"B": [[0.71, 9.34, 3.2], [6.07, 2.12, 3.36], [5.29, 7.29, 9.22], [2.5, 6.76, 2.56], [7.4, 0.9, 0.72], [9.09, 6.8, 5.11], [0.7, 5.89, 8.09], [7.75, 7.9, 2.04], [5.91, 7.15, 5.74], [7.82, 3.98, 5.63], [8.92, 9.39, 7.02], [9.5, 3.52, 6.13], [2.69, 8.95, 0.18], [7.34, 4.16, 8.87], [6.15, 5.52, 3.12], [4.73, 9.66, 7.71], [1.69, 5.1, 9.51], [3.05, 5.13, 5.87], [0.23, 2.2, 8.74], [1.13, 3.97, 2.9], [3.06, 1.99, 5.43], [9.54, 7.6, 2.34], [8.79, 0.28, 5.34], [1.74, 7.46, 7.31], [0.31, 8.77, 9.68], [7.17, 6.61, 6.98], [8.98, 0.71, 3.59], [3.37, 2.62, 1.37], [3.74, 3.59, 4.81], [4.93, 5.27, 1.72], [4.7, 3.67, 0.89]], "Co": [[1.09, 5.96, 6.05], [0.89, 3.86, 7.88], [8.93, 7.1, 0.55], [1.38, 9.34, 8.04], [1.28, 1.09, 4.64], [2.38, 5.15, 3.97], [3.12, 3.5, 9.13], [6.03, 2.85, 5.33], [5.59, 3.09, 8.79], [3.15, 7.18, 5.69], [9.12, 7.6, 7.89], [9.02, 9.51, 1.6], [1.53, 7.18, 9.35], [4.3, 6.4, 3.21], [4.06, 3.77, 6.93], [4.71, 1.56, 6.71], [6.29, 7.65, 3.81], [3.61, 7.1, 0.91], [4.9, 9.08, 0.41], [6.24, 0.96, 8.79], [8.61, 8.46, 3.81], [2.34, 1.97, 7.48], [8.8, 0.5, 8.81], [4.76, 5.35, 9.37], [5.08, 8.96, 5.61], [0.55, 1.87, 2.49], [6.72, 4.41, 1.18], [6.2, 8.33, 7.73], [1.01, 7.13, 3.88], [7.07, 6.21, 8.91], [8.05, 2.83, 7.5], [7.24, 8.57, 0.07], [6.06, 6.91, 1.44], [4.39, 1.16, 4.07], [7.34, 5.87, 5.08], [9.49, 4.76, 4.43], [0.2, 1.49, 6.77], [1.24, 1.0, 0.38], [6.81, 0.46, 4.38], [4.39, 8.65, 2.72], [8.95, 3.9, 2.11], [8.69, 5.25, 7.06], [4.84, 3.67, 3.03], [6.36, 4.56, 7.07], [7.11, 0.81, 6.68], [6.51, 9.45, 2.21], [0.66, 8.51, 5.8], [3.58, 8.12, 8.17], [7.77, 1.86, 2.44], [2.94, 0.0, 6.23], [2.61, 2.73, 3.32], [4.93, 6.34, 7.23], [5.35, 1.76, 1.39], [1.62, 8.35, 1.76], [9.13, 4.92, 9.55], [4.98, 5.23, 5.08], [2.76, 5.67, 7.82], [3.04, 0.72, 1.9], [7.22, 3.93, 3.62], [1.13, 3.35, 0.73], [1.74, 3.48, 5.59], [8.54, 2.25, 4.84], [2.63, 8.88, 4.06], [7.72, 8.21, 5.88], [0.87, 5.78, 1.79], [3.0, 4.71, 1.61], [3.61, 1.04, 9.12], [8.27, 2.62, 0.2], [8.14, 6.07, 2.78]]}}, "density": {"method": "The volume that VASP's r²SCAN gave after the learned potential's quench.", "known_error": "Against 31 measured amorphous metals it was 3% high on average, and its root-mean-square error in a change was 9%.", "g_per_cm3": 8.04}}